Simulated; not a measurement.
{"formula": "Ba2ScUS6", "space_group": "P2_1/c", "property": "electric field gradients and quadrupole couplings", "method": {"name": "r²SCAN+rVV10", "program": "dft", "known_error": "In our tests on 74 crystals, none a known magnet or with a U, 83 quadrupole couplings lay typically 10% from the measured ones, but small ones can be far off, and in four salts with nearly degenerate d orbitals Fe's Mössbauer splittings were mostly 1.6 to 3 times too large."}, "notes": ["The gradients are for atoms at rest. Vzz is the tensor's principal value of largest size. A coupling is the size of eQVzz/h, for the isotope's tabulated quadrupole moment Q (Stone, IAEA, INDC(NDS)-0833, 2021). A site's number counts its element's sites in the structure's order.", "Spin–orbit coupling is left out, which can move the gradients at and beside U. In our tests it moved some heavy elements' by next to nothing, and Bi's in Bi₂Se₃ by over half.", "The gradients are those of the magnetic state, whose order, uneven filling of the orbitals or slight distortion can give a site a gradient or an asymmetry that the structure's symmetry forbids. Where it makes a site's atoms differ, the largest is given. An NQR line leaves out the hyperfine field of that order, which would split it.", "The remaining notes are on the crystal's structure and ground state.", "A partly filled 5f shell has several states in r²SCAN, and a calculation can end in one that is up to 0.1 eV per atom above the lowest, with another gap and another ranking of the magnetic orders.", "The ground state's moments on uranium are the spins alone, without the orbital moments that spin–orbit coupling brings. The real moments on uranium, and their order, may be quite different, or they may vanish.", "r²SCAN puts the filled 5f levels of uranium too high and the empty ones too low, so the real gap may be much wider than r²SCAN's.", "With spin–orbit coupling a gap in r²SCAN+rVV10 is usually too narrow, so it needn't be nearer the real one than the gap without.", "r²SCAN+rVV10 can choose the wrong magnetic order, or give one to a crystal that really has none."], "caution": "Some of these results are doubtful; see the notes after them.", "values": {"sites": {"Ba": {"Vzz_1e21_V_per_m2": -3.95, "asymmetry": 0.88, "isotope": "137Ba", "quadrupole_coupling_size_MHz": 22.5, "highest_NQR_line_MHz": 12.6}, "Sc": {"Vzz_1e21_V_per_m2": 0.34, "asymmetry": 0.12, "Vzz_axis": "towards a neighbouring S", "isotope": "45Sc", "quadrupole_coupling_size_MHz": 1.78, "highest_NQR_line_MHz": 0.381}, "U": {"Vzz_1e21_V_per_m2": null}, "S1": {"Vzz_1e21_V_per_m2": -1.03, "asymmetry": 0.66, "isotope": "33S", "quadrupole_coupling_size_MHz": 1.74, "highest_NQR_line_MHz": 0.929}, "S2": {"Vzz_1e21_V_per_m2": -1.16, "asymmetry": 0.57, "isotope": "33S", "quadrupole_coupling_size_MHz": 1.95, "highest_NQR_line_MHz": 1.03}, "S3": {"Vzz_1e21_V_per_m2": -0.36, "asymmetry": 0.11, "isotope": "33S", "quadrupole_coupling_size_MHz": 0.612, "highest_NQR_line_MHz": 0.306}}}, "structure": {"cell": {"a": 7.094, "b": 7.187, "c": 12.328, "beta": 125.01}, "sites": [["Ba", "4e", 0.2386, 0.0478, 0.7493], ["Sc", "2a", 0, 0, 0], ["U", "2d", 0.5, 0, 0.5], ["S", "4e", 0.1726, 0.2117, 0.4643], ["S", "4e", 0.2523, 0.7086, 0.4644], ["S", "4e", 0.3161, 0.0075, 0.248]], "relaxed_in": "r²SCAN+rVV10", "starting_structure": "a calculated one from the Alexandria database"}, "ground_state": {"method": "r²SCAN+rVV10", "program": "dft", "energy_above_hull_meV_per_atom": 0, "magnetic_order": "antiferromagnetic"}, "notes_on_the_results": {"notes": ["In 10²¹ V/m², Vzz comes out as −1.96 (asymmetry 0.37) at U. That isn't given as a value, since the f shell may be partly filled, and this calculation can't be relied on for which of its orbitals are filled.", "Among the atoms of Sc, Vzz lies along 2 different directions.", "Where the asymmetry is near 1, Vzz's sign and axis say little.", "The remaining notes are on the crystal's structure and ground state.", "The ground state's band edges weren't searched for again with spin–orbit coupling, so its gap with that may be too wide."]}, "run_times": {"this_property": ["r²SCAN+rVV10 single point with electric field gradients (40 atoms, 48 k-points, spin-polarised): 2.5 min on 16 vCPUs (Intel Xeon)."]}}